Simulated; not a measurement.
{"formula": "CuSiO3·H2O", "space_group": "R-3", "property": "magnetic ordering temperature, exchange couplings and magnons", "method": {"name": "r²SCAN+U (U = 3 eV on Cu) fit to collinear orders' energies, with a classical Monte Carlo", "program": "The DFT code and UppASD 6.0.2", "known_error": "Our tests had too few crystals with such spins to give its error."}, "notes": ["The couplings are from the energies of collinear orders, with the relaxed crystal held. 14 runs were made, in cells of up to 96 atoms. The k-meshes have 12 to 27 points.", "The magnons are from linear spin-wave theory without anisotropy.", "Without a U, this fit gave KCuF₃ five times its measured temperature, so with spins on Cu its temperatures may be far too high.", "The Curie–Weiss temperature is much rougher than an ordering temperature, and can have the wrong sign where couplings compete.", "A coupling's neighbours are the number of such pairs that an atom of its first site has, on average.", "With the same couplings, quantum spins S would have mean-field and Curie–Weiss temperatures (S + 1)/S times as large as these classical ones.", "With a U the couplings and magnons may still be too strong. Classical spins order too low, which can hide that in the temperature.", "The remaining notes are on the crystal's structure and ground state.", "In our tests on ten oxides and oxychlorides of divalent Cu, the gap in r²SCAN with a U missed measured ones by 0.4 eV on average, and was from 1.0 too narrow to 0.4 too wide.", "r²SCAN+U can choose the wrong magnetic order, or give one to a crystal that really has none."], "structure": {"cell": {"a": 14.592, "c": 7.744}, "sites": [["Cu", "18f", 0.0009, 0.4055, 0.4337], ["H", "18f", 0.0281, 0.153, 0.9538], ["H", "18f", 0.0621, 0.8846, 0.1907], ["Si", "18f", 0.0408, 0.8243, 0.5417], ["O", "18f", 0.0189, 0.7195, 0.4367], ["O", "18f", 0.0441, 0.8611, 0.0713], ["O", "18f", 0.0674, 0.5593, 0.3829], ["O", "18f", 0.072, 0.1803, 0.4158]], "relaxed_in": "r²SCAN+U (U = 3 eV on Cu)", "starting_structure": "a measured one from the Crystallography Open Database"}, "values": {"neel_temperature_K": 12, "mean_field_temperature_K": 26, "curie_weiss_temperature_K": -17, "model_keeps_the_order": true, "magnon_bandwidth_meV": 15, "fastest_magnon_speed_km_per_s": 5.2, "slowest_magnon_speed_km_per_s": 2.2, "mean_spins_with_what_they_induce_μB": {"Cu": 1.0}, "chief_couplings": [{"pair": "Cu–Cu", "distance_Å": 2.96, "neighbours": 1, "spins": "parallel", "J_meV": 0.5}, {"pair": "Cu–Cu", "distance_Å": 3.15, "neighbours": 2, "spins": "opposed", "J_meV": -2.63}, {"pair": "Cu–Cu", "distance_Å": 4.71, "neighbours": 2, "spins": "opposed", "J_meV": -0.03}, {"pair": "Cu–Cu", "distance_Å": 5.47, "neighbours": 2, "spins": "parallel", "J_meV": 0.23}, {"pair": "Cu–Cu", "distance_Å": 5.71, "neighbours": 2, "spins": "opposed", "J_meV": -0.1}, {"pair": "Cu–Cu", "distance_Å": 6.06, "neighbours": 2, "spins": "parallel", "J_meV": 0.06}]}, "measured": ["Measured: Curie-Weiss temperature -70 K (dioptase, polycrystal, vibrating-sample magnetometer)."], "ground_state": {"method": "r²SCAN+U", "program": "dft", "energy_above_hull_meV_per_atom": 7, "magnetic_order": "antiferromagnetic"}, "notes_on_the_results": {"notes": ["They are fitted to E = −Σ J e·e over pairs of unit vectors, so a positive J favours parallel spins. There are 7 couplings, out to 6.1 Å, which take in those of longer bonds. Of the couplings, 1 is too small to tell from none, and taken as none. The fit misses the energies by 0.01 meV per spin, where those energies span 5.9 meV per spin.", "All of one atom's couplings add up to: Cu +6.60 meV. In such a sum each counts as positive where it favours this order. In the model, parallel spins lie 5.5 meV per spin above this order, with the structure held.", "In the model this order is stable against every small turn, so no spiral, canting or other order lies lower."]}, "run_times": {"this_property": ["r²SCAN+U single point, 14 runs (spin-polarised): from 12 s (48 atoms, 3×3×3 k-mesh) to 36 s (96 atoms, 12 k-points) on 16 vCPUs (AMD EPYC), summing to 5.9 min.", "UppASD, classical Heisenberg Monte Carlo temperature scan with the model's ground state and spin waves (12 spins and 66 couplings per cell, supercells of some thousands of spins): 28 s on 16 vCPUs (AMD EPYC).", "Together these used 1.7 vCPU-hours."]}}